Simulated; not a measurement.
{"series": "Exchange of X in SiMeX3 with NH3, in the gas", "what_changes": "the ligand X", "about": "These values are gathered from the members' own records, and the series may have further members that aren't given here. A pair of members is compared in the methods that have both. The methods disagree on it if two put it in opposite orders, each by more than any stated margin, and it's otherwise too close to tell if one is within that margin. Signs are counted likewise. A percentage is null where the mean size is within the margin. Agreement between methods doesn't show that they're right.", "quantities": [{"quantity": "the reaction's enthalpy at 298 K, in kJ/mol", "methods_and_checks": ["Single points, in Gaussian bases, on PBE0-D3(BJ) structures, with shared vibrational and spin–orbit terms. CCSD(T) is in a triple-zeta basis, with MP2's correction to quadruple zeta. A member may never have been made. The check that follows covers only the members that are marked as within it. On 30 measured exchange enthalpies (nearly all the mean, per ligand, of replacing all of a centre's halides, methyls or hydrides with HF or water), ωB97M-V is off by a mean of 5 kJ/mol (11%), and passes the marks that were set beforehand."], "members": [{"member": "SiH3Me (X = H)", "note": "It's within the check.", "ωB97M-V": -37.4, "PBE0-D3(BJ)": -32.4, "r²SCAN-D4": -39.0, "ωB97M(2)": -36.3, "CCSD(T)": -37.6}, {"member": "SiMeCl3 (X = Cl)", "note": "It's within the check.", "ωB97M-V": 25.9, "PBE0-D3(BJ)": 28.7, "r²SCAN-D4": 28.2, "ωB97M(2)": 25.5, "CCSD(T)": 24.5}, {"member": "SiMe(NMe2)3 (X = NMe2, dimethylamido)", "ωB97M-V": 6.0, "PBE0-D3(BJ)": 4.9, "r²SCAN-D4": 3.6, "ωB97M(2)": 5.5, "CCSD(T)": 6.4}, {"member": "SiMe(OMe)3 (X = OMe, methoxo)", "ωB97M-V": 48.1, "PBE0-D3(BJ)": 44.8, "r²SCAN-D4": 49.9, "ωB97M(2)": 48.7, "CCSD(T)": 50.5}], "agreement": {"margin": 4.0, "all methods": {"on_each_member's_sign": {"agree": 3, "disagree": 0, "too_close_to_tell": 1}, "on_each_pair's_order": {"agree": 6, "disagree": 0}}, "PBE0-D3(BJ) against ωB97M-V": {"on_each_member's_sign": {"agree": 4, "disagree": 0}, "on_each_pair's_order": {"agree": 6, "disagree": 0}, "mean_difference": 0.85, "mean_absolute_difference_as_percent_of_the_mean_size": 10.4, "mean_absolute_difference_in_changes_between_members_as_percent_of_their_mean_size": 10.4}, "r²SCAN-D4 against ωB97M-V": {"on_each_member's_sign": {"agree": 3, "disagree": 0, "too_close_to_tell": 1}, "on_each_pair's_order": {"agree": 6, "disagree": 0}, "mean_difference": 0.025, "mean_absolute_difference_as_percent_of_the_mean_size": 6.9, "mean_absolute_difference_in_changes_between_members_as_percent_of_their_mean_size": 6.3}, "ωB97M(2) against ωB97M-V": {"on_each_member's_sign": {"agree": 4, "disagree": 0}, "on_each_pair's_order": {"agree": 6, "disagree": 0}, "mean_difference": 0.2, "mean_absolute_difference_as_percent_of_the_mean_size": 2.2, "mean_absolute_difference_in_changes_between_members_as_percent_of_their_mean_size": 2.1}, "CCSD(T) against ωB97M-V": {"on_each_member's_sign": {"agree": 4, "disagree": 0}, "on_each_pair's_order": {"agree": 6, "disagree": 0}, "mean_difference": 0.3, "mean_absolute_difference_as_percent_of_the_mean_size": 3.7, "mean_absolute_difference_in_changes_between_members_as_percent_of_their_mean_size": 4.3}}}, {"quantity": "the saddle point's enthalpy over the separate reactants at 298 K, in kJ/mol", "methods_and_checks": ["Single points, in Gaussian bases, on PBE0-D3(BJ) structures, with shared vibrational and spin–orbit terms. CCSD(T) is in a triple-zeta basis, with MP2's correction to quadruple zeta. A member may never have been made. The check that follows covers only the members that are marked as within it. A check on 9 measured activation energies (of β-hydride elimination from alkyls of B, Al and Ga, and of the decay of SiH4, Si2H6 and GeH4) missed its marks, as only 5 gave a saddle in PBE0. With ωB97M-V added for such saddles, 9 of the same cases give one, and ωB97M-V is off by a mean of 10 kJ/mol (6.3%), and most on Si2H6, whose saddle lies under its products. Its changes between like molecules are 83% off, and too few are clear for a verdict. Any complex of the two reactants isn't calculated here. Where a Lewis acid meets a base such as NH3 or H2O, the barrier from their complex can be higher by 100 kJ/mol or more."], "members": [{"member": "SiH3Me (X = H)", "ωB97M-V": 168.2, "PBE0-D3(BJ)": 153.6, "r²SCAN-D4": 153.1, "ωB97M(2)": 175.3, "CCSD(T)": 177.5}, {"member": "SiMeCl3 (X = Cl)", "ωB97M-V": 55.6, "PBE0-D3(BJ)": 48.9, "r²SCAN-D4": 50.5, "ωB97M(2)": 59.3, "CCSD(T)": 62.2}, {"member": "SiMe(NMe2)3 (X = NMe2, dimethylamido)", "ωB97M-V": 150.9, "PBE0-D3(BJ)": 141.3, "r²SCAN-D4": 138.0, "ωB97M(2)": 151.6, "CCSD(T)": 150.3}, {"member": "SiMe(OMe)3 (X = OMe, methoxo)", "ωB97M-V": 121.9, "PBE0-D3(BJ)": 111.2, "r²SCAN-D4": 111.5, "ωB97M(2)": 125.9, "CCSD(T)": 128.5}], "agreement": {"margin": 4.0, "all methods": {"on_each_member's_sign": {"agree": 4, "disagree": 0}, "on_each_pair's_order": {"agree": 6, "disagree": 0}}, "PBE0-D3(BJ) against ωB97M-V": {"on_each_member's_sign": {"agree": 4, "disagree": 0}, "on_each_pair's_order": {"agree": 6, "disagree": 0}, "mean_difference": -10.4, "mean_absolute_difference_as_percent_of_the_mean_size": 8.4, "mean_absolute_difference_in_changes_between_members_as_percent_of_their_mean_size": 6.8}, "r²SCAN-D4 against ωB97M-V": {"on_each_member's_sign": {"agree": 4, "disagree": 0}, "on_each_pair's_order": {"agree": 6, "disagree": 0}, "mean_difference": -10.9, "mean_absolute_difference_as_percent_of_the_mean_size": 8.8, "mean_absolute_difference_in_changes_between_members_as_percent_of_their_mean_size": 8.9}, "ωB97M(2) against ωB97M-V": {"on_each_member's_sign": {"agree": 4, "disagree": 0}, "on_each_pair's_order": {"agree": 6, "disagree": 0}, "mean_difference": 3.88, "mean_absolute_difference_as_percent_of_the_mean_size": 3.1, "mean_absolute_difference_in_changes_between_members_as_percent_of_their_mean_size": 5.3}, "CCSD(T) against ωB97M-V": {"on_each_member's_sign": {"agree": 4, "disagree": 0}, "on_each_pair's_order": {"agree": 6, "disagree": 0}, "mean_difference": 5.48, "mean_absolute_difference_as_percent_of_the_mean_size": 4.7, "mean_absolute_difference_in_changes_between_members_as_percent_of_their_mean_size": 8.1}}}]}